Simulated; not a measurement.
{"formula": "Pd6Au5Al", "space_group": "Immm", "property": "optical response and colour of a metal", "method": {"name": "r²SCAN", "program": "dft", "known_error": "In our tests on 21 metals, its reflectance near 633 nm missed the measured one by 4 percentage points in the median, but by 19 to 28 in copper, TiN and AuAl₂, and in an earlier test by 38 in VN."}, "notes": ["The spectrum is that of independent particles, without local fields or spin–orbit coupling. The free electrons' damping isn't calculated, but taken as 0.1 eV. The transitions between bands are smeared by 0.1 eV, and their lifetimes, which would smooth peaks and dips, are left out.", "A reflectance is a flat surface's at normal incidence, and the colour is that of its mirror reflection in daylight. They and ε are means over polarisations. The film is free-standing and has that mean ε, and the sunlight is AM1.5G. The sphere is far smaller than the wavelength, and a value for a range is a mean over photon energy.", "r²SCAN puts the filled d bands of Au too high, so any transitions from them begin too low, in a true metal by some tenths of an eV.", "The lowest plasmon is taken as the first energy at which ε₁ rises through zero with an ε₂ under 2, or under 5 if that zero is sharp."], "structure": {"cell": {"a": 4.318, "b": 6.933, "c": 12.757}, "sites": [["Pd", "4g", 0, 0.2823, 0], ["Pd", "8l", 0, 0.2324, 0.3427], ["Au", "2b", 0, 0.5, 0.5], ["Au", "4i", 0, 0, 0.1598], ["Au", "4j", 0.5, 0, 0.3189], ["Al", "2c", 0.5, 0.5, 0]], "relaxed_in": "r²SCAN", "starting_structure": "a calculated one from the Alexandria database"}, "values": {"unscreened_plasma_energy_of_free_electrons_eV": 5.62, "least_unscreened_plasma_energy_over_polarisations_eV": 5.53, "polarisation_of_plasmon_and_onset": "none, as they are those of the mean ε", "lowest_plasmon_eV": null, "interband_onset_eV": null, "reflectance_percent": {"450 nm": 54, "550 nm": 59, "633 nm": 63, "650 nm": 63}, "permittivity_at_633_nm": {"ε1": -8.6, "ε2": 18}, "interband_ε2": {"0.5 eV": 20, "0.75 eV": 30, "1 eV": 32, "1.25 eV": 31, "1.5 eV": 28, "2 eV": 17, "3 eV": 9.7, "5 eV": 4.9}, "plasmonic_quality_−ε1/ε2_at_633_nm": 0.48, "colour_CIELAB": {"L*": 82, "a*": 1, "b*": 5, "C*": 5}, "sunlight_absorbed_by_an_opaque_piece_percent": 36, "daylight_through_a_10_nm_film_percent": 27, "width_of_hyperbolic_range_eV": 0.0, "absorption_of_a_small_sphere_in_water_um2_per_um3": {"400 to 700 nm": 20, "700 to 1350 nm": 4.6}, "mean_interband_ε2_from_800_to_2500_nm": 29}, "ground_state": {"method": "r²SCAN", "program": "dft", "energy_above_hull_meV_per_atom": 0, "magnetic_order": "none"}, "notes_on_the_results": {"notes": ["The free electrons' plasma energy is 5.62 eV (5.7 along a, 5.7 along b and 5.5 along c). The mean ε₁ first rises through zero at 5.05 eV, but with an ε₂ of 4.8 that is too damped to count as a plasmon. With such a loss a zero counts only if its width is under a fifth of its energy, and this one's width is more than that energy. The mean ε has no plasmon up to 24 eV.", "Up to 8 eV, the mean ε₂ of the transitions between bands has a local peak of 33 at 1.1 eV. It is already over 1 at 0.3 eV, the lowest energy that is looked at, so no onset is given.", "At 633 nm, depending on the polarisation, it reflects 64% along a, 61% along b and 64% along c, a contrast of 3 points.", "The absorption of a small sphere of it in water has no strong, clear peak between 0.5 and 5 eV, but rises to 73 μm² per μm³ by 5 eV. The sphere's plasmon needs ε₁ near −3.5 and a small ε₂.", "From 4.97 eV to 5.08 eV, ε₁ is negative for one polarisation and positive for another. But to count as hyperbolic it has to be larger in size than ε₂ in both, and no such range is 0.05 eV wide. Within that stretch it comes nearest at 5.04 eV, where ε is −0.09 + 4.6i along a, −0.06 + 4.9i along b and 0.09 + 5.1i along c."]}, "run_times": {"this_property": ["r²SCAN single point with independent-particle optics (12 atoms, 320 k-points, 160-point k-mesh for the optics, 193 bands, k·p interpolation between the k-points): 3.8 min on 4 vCPUs (AMD EPYC)."]}}